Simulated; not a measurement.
{"material": "A free film of θ (C2/m) Al2O3 with (100) faces, 6 layers of cations thick, in a 2×1 cell, at its crystal's own lattice, with 1 × (O added as a peroxide) on each face of the cell", "series": ["A free film of θ (C2/m) Al2O3 with (100) faces, 6 layers of cations thick, in a 2×1 cell, at its crystal's own lattice, with both faces ended alike. What changes is the ending."], "method": "Plane-wave PAW DFT in VASP 6.6.1, with static nuclei and a 600 eV cutoff, on a neutral periodic film of Al24O38 with 14 Å of vacuum and a dipole correction. It was cut from the crystal's r²SCAN+rVV10 structure (indexed on a cell of 11.771, 2.904 and 5.610 Å at 90.0°, 104.0° and 90.0°), with a face of 5.807 × 5.610 Å at 90.0°. Energies are on a 2×2 k-mesh that is shifted off Γ. Levels are on a 2×2 one with Γ, which can miss a band's edge, and so are HSE06's energies, as differences from r²SCAN+rVV10's. One-shot HSE06 is HSE06's energy and levels on r²SCAN+rVV10's orbitals, without self-consistency. There is no vibrational energy, substrate or electrode. The learned potential PET-MAD, with an electrostatic term of ours, relaxed 492 arrangements of a face on 2 cuts of the crystal, with the inside held, and then 32 whole films. It also relaxed 1 start made from the forms that like films take at another thickness or strain, in a smaller cell or in a like compound. With steps from PET-MAD, r²SCAN+rVV10 relaxed 1 structure. No larger cell was searched, and no other phase unless this film or a like one fell into it. Its cations were cut only as they can be in the face's smallest cell. Every atom was free, with no symmetry. The other functionals' values are single points on that structure and on its crystal's. By our own marks, a film keeps its phase if at most a twentieth of its middle layers' bonds break, as few are new, and as vectors they lie within 0.35 Å of the crystal's on average. A bond that moves by over 1.2 Å counts as broken.", "known_errors": ["We have no measured energy for this sort of ending.", "The crystals' ionisation energies in HSE06, one-shot or self-consistent, against 9 from photoemission on oxides and GaN: 7% off on average (our mark is 10%), and 3 are too large in size; the changes between them are 71% off (mark 50%), and 24 of 27 go the right way. This missed our marks.", "A search with twice the effort, from another seed, found a lower form, by over 0.02 J/m², in 3 of 34 films with an ending or moved ions that keep their phase. The largest gain was 0.09 J/m², or 8% of their mean surface energy.", "The records give the forms so found, but a film with no such start may have missed as much.", "In PBEsol, Quantum ESPRESSO's energies for each area differ from VASP's by 1.1% on average, in 82 of our bare films.", "On average over the 27 of our bare Al2O3 films that had both, one-shot HSE06 differs from self-consistent HSE06 by 0.2% in the energy for each area, +0.06 eV (+0.8%) in the ionisation energy and -0.01 eV (-0.2%) in the gap."], "thickness_at_the_crystal's_density_nm": 1.71, "r²SCAN+rVV10_phase": "Of the 56 bonds that its middle has as cut, it has broken 0, and it has made 0 new. As vectors they lie 0.02 Å from the crystal's. The coordination there is 4.9. So it keeps its phase.", "energies": {"about": "The film's energy over that of its crystal and the gases, for the area of its two faces, so it's their mean. The cell takes up 1 O2, as free molecules at 0 K.", "surface_energy_J_per_m2": {"r²SCAN+rVV10": 1.489, "r²SCAN": 1.335, "PBEsol": 1.18, "LDA": 1.187, "one-shot HSE06": 1.291, "spread_as_percent_of_the_main_value": 21}, "the_compound's_usual_phase": "α (corundum, R-3c)", "the_film's_energy_over_that_phase's_crystal_and_the_gases_meV_per_cation": {"r²SCAN+rVV10": 329.2, "r²SCAN": 280.8, "PBEsol": 294.6, "LDA": 328.9, "one-shot HSE06": 263.9}, "its_own_crystal's_part_of_that_meV_per_cation": {"r²SCAN+rVV10": 76.9, "r²SCAN": 54.6, "PBEsol": 94.7, "LDA": 127.8, "one-shot HSE06": 45.1}, "coverage": "3.07 × (O added as a peroxide) per nm²", "energy_of_the_change_from_the_bare_film_eV": {"for": "each (O added as a peroxide)", "r²SCAN+rVV10": 0.998, "r²SCAN": 1.094, "PBEsol": 0.913, "LDA": 0.556, "one-shot HSE06": 1.251, "methods_agree_on_the_sign": "yes"}}, "r²SCAN+rVV10_stress": {"about": "The film's stress beyond its crystal's, as the mean of its two faces. It's positive where a face would shrink, and x is along the cell's first axis.", "surface_stress_N_per_m": {"xx": -2.38, "yy": 1.52, "xy": 0.0}}, "levels_eV": {"the_top's_vacuum_over_the_bottom's": {"r²SCAN+rVV10": 0.0, "r²SCAN": 0.0, "PBEsol": 0.0, "LDA": 0.0}, "about_the_edges": "Against the vacuum beside each face. The film's own edges are its last filled and first empty levels, wherever in the film they lie. The crystal's edges are those of the bulk, placed by the mean potential at the middle layers' cations, so they leave out surface states and confinement.", "the_film's_own_edges": {"r²SCAN+rVV10": {"top": {"ionisation_energy": 7.23, "electron_affinity": 2.04}, "bottom": {"ionisation_energy": 7.23, "electron_affinity": 2.04}, "gap": 5.19}, "one-shot HSE06": {"top": {"ionisation_energy": 8.18, "electron_affinity": 1.8}, "bottom": {"ionisation_energy": 8.17, "electron_affinity": 1.8}, "gap": 6.37}}, "the_crystal's_edges": {"r²SCAN+rVV10": {"top": {"ionisation_energy": 7.38, "electron_affinity": 1.81}, "bottom": {"ionisation_energy": 7.37, "electron_affinity": 1.81}, "gap": 5.56}, "one-shot HSE06": {"top": {"ionisation_energy": 8.22, "electron_affinity": 1.65}, "bottom": {"ionisation_energy": 8.22, "electron_affinity": 1.65}, "gap": 6.57}}, "change_in_the_crystal's_ionisation_energy_from_the_bare_film_as_the_faces'_mean": {"r²SCAN+rVV10": 0.35, "one-shot HSE06": 0.34, "methods_agree_on_the_sign": "yes"}, "a_triplet's_energy_over_this_state_in_r²SCAN+rVV10": "about 4.7. "}, "r²SCAN+rVV10_structure": {"about": "Coordinations are Hoppe's effective ones, with their weighted bond lengths. An anion's charge is Bader's, with its hydrogens'. A face's anions are those down to 1.2 Å under its outer layer of cations.", "space_group_within_0.05_A": "P2_1/m", "its_cut_leaves_two_like_faces": true, "the_crystal": {"coordination": 4.9, "bond_A": 1.85, "bader_charge_e": 2.5, "anions": ["8 O on 3 cations at 1.81 Å, -1.66 e", "4 O on 4 cations at 1.93 Å, -1.68 e"]}, "layers_of_cations_from_the_top": {"coordination": [4.7, 4.9, 4.9, 4.9, 4.9, 4.7], "bond_A": [1.829, 1.848, 1.851, 1.851, 1.848, 1.829], "bader_charge_e": [2.5, 2.51, 2.51, 2.51, 2.51, 2.5]}, "spacings_between_them_A": [2.849, 2.842, 2.842, 2.841, 2.849], "their_changes_from_the_crystal's_percent": [0.3, -0.9, 0.0, -0.9, 0.3], "each_face's_anions_and_any_foreign_ones_inside": {"top": ["3 O on 3 cations at 1.83 Å, -1.64 e", "2 O of a peroxide on 2 cations at 1.90 Å, -0.88 e"], "bottom": ["3 O on 3 cations at 1.83 Å, -1.64 e", "2 O of a peroxide on 2 cations at 1.90 Å, -0.88 e"]}, "cell_A": [[5.807, 0.0, 0.0], [0.0, 5.61, 0.0], [0.0, 0.0, 30.1]], "fractional_positions": {"O": "0.3786 0.7313 0.7673; 0.1210 0.7313 0.7673; 0.7498 0.2304 0.7536; 0.2498 0.2696 0.7531; 0.7498 0.6664 0.7492; 0.4934 0.9659 0.6926; 0.0063 0.9659 0.6926; 0.4970 0.4714 0.6853; 0.0026 0.4714 0.6853; 0.7499 0.1884 0.6279; 0.2499 0.1892 0.6263; 0.7498 0.7428 0.6243; 0.2499 0.7419 0.6235; 0.5008 0.9501 0.5655; 0.9989 0.9502 0.5655; 0.9994 0.5009 0.5617; 0.5003 0.5009 0.5617; 0.2499 0.2157 0.5021; 0.7499 0.2157 0.5021; 0.2499 0.7319 0.4979; 0.7499 0.7319 0.4978; 0.0004 0.4467 0.4383; 0.4995 0.4467 0.4383; 0.0008 0.9974 0.4345; 0.4990 0.9974 0.4345; 0.7500 0.2056 0.3764; 0.2500 0.2047 0.3757; 0.7500 0.7583 0.3737; 0.2500 0.7590 0.3722; 0.5028 0.4760 0.3147; 0.9972 0.4760 0.3147; 0.5065 0.9814 0.3074; 0.9935 0.9814 0.3074; 0.2500 0.2808 0.2508; 0.7500 0.6776 0.2469; 0.2500 0.7168 0.2464; 0.6212 0.2159 0.2327; 0.8788 0.2159 0.2327", "Al": "0.5142 0.4518 0.7455; 0.9855 0.4518 0.7455; 0.2498 0.9710 0.7293; 0.7498 0.9512 0.7248; 0.7498 0.4671 0.6533; 0.2498 0.4654 0.6524; 0.4985 0.9807 0.6304; 0.0012 0.9808 0.6304; 0.7499 0.7130 0.5597; 0.2499 0.7125 0.5596; 0.4999 0.2236 0.5348; 0.9998 0.2236 0.5348; 0.4998 0.7240 0.4652; 0.9999 0.7240 0.4652; 0.7499 0.2351 0.4404; 0.2499 0.2346 0.4403; 0.9986 0.9668 0.3696; 0.5013 0.9668 0.3696; 0.7500 0.4821 0.3476; 0.2500 0.4803 0.3467; 0.2500 0.9961 0.2752; 0.7500 0.9762 0.2707; 0.4857 0.4954 0.2545; 0.0144 0.4954 0.2545"}}, "run_times": ["a crystal's r²SCAN+rVV10 relaxation in VASP, with steps from PET-MAD (10 atoms): 394 s on 16 vCPUs (Intel Xeon).", "a search of the faces with the learned potential PET-MAD, 6 runs (30 to 62 atoms): 129 to 583 s each on 16 vCPUs (AMD EPYC, Intel Xeon).", "a film's r²SCAN+rVV10 relaxation in VASP, with steps from PET-MAD, 2 runs (30 to 62 atoms): 309 to 590 s each on 16 vCPUs (AMD EPYC).", "relaxations with the learned potential PET-MAD, 3 runs (30 to 62 atoms): 32 to 41 s each on 8 vCPUs (AMD EPYC, Intel Xeon).", "a film's single points in VASP, in r²SCAN+rVV10, r²SCAN, PBEsol and the LDA, with Bader's charges by critic2, 2 runs (30 to 62 atoms): 259 to 1,101 s each on 16 vCPUs (AMD EPYC, Intel Xeon).", "a film's r²SCAN+rVV10 single point in VASP, as a triplet (62 atoms): 1,628 s on 16 vCPUs (AMD EPYC).", "a film's one-shot HSE06 single point in VASP, after one in r²SCAN+rVV10, 2 runs (30 to 62 atoms): 154 to 666 s each on 16 vCPUs (AMD EPYC, Intel Xeon).", "a crystal's single points in VASP, in r²SCAN+rVV10, r²SCAN, PBEsol and the LDA, with Bader's charges by critic2, 2 runs (10 to 20 atoms): 132 to 187 s each on 16 vCPUs (AMD EPYC).", "a crystal's one-shot HSE06 single point in VASP, after one in r²SCAN+rVV10 (20 atoms): 72 s on 16 vCPUs (Intel Xeon).", "a crystal's one-shot HSE06 single point in VASP, after one in r²SCAN+rVV10, 3 runs (10 atoms): 91 to 212 s each on 8 vCPUs (AMD EPYC).", "a crystal's r²SCAN+rVV10 relaxation in VASP, with steps from PET-MAD (10 atoms): 409 s on 8 vCPUs (AMD EPYC).", "a crystal's single points in VASP, in r²SCAN+rVV10, r²SCAN, PBEsol and the LDA, with Bader's charges by critic2, 2 runs (10 atoms): 132 to 185 s each on 8 vCPUs (AMD EPYC).", "a film's HSE06 single point in VASP, after one in r²SCAN+rVV10 (30 atoms): 613 s on 32 vCPUs (AMD EPYC).", "a crystal's HSE06 single point in VASP, after one in r²SCAN+rVV10 (10 atoms): 283 s on 16 vCPUs (AMD EPYC).", "a molecule's r²SCAN+rVV10 relaxation in VASP, with steps from PET-MAD, and its single points in the other functionals (2 atoms): 832 s on 16 vCPUs (AMD EPYC)."]}